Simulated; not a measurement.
{"material": "amorphous Ta₄₂Hf₃₉Al₁₉ oxide", "nominal_atomic_percent": {"Al": 6.1, "Hf": 12.52, "O": 67.9, "Ta": 13.48}, "how_its_cells_were_made": "The learned potential PET-MAD-S 1.6 cooled 6 melts of about 102 atoms (starting temperature 4300 to 4500 K) at 95 to 99 K/ps, with its pressure corrected to DFT's, to 45% of their starting temperature, and then to 300 K in a few ps. VASP, in r²SCAN+rVV10 without spin, then relaxed each glass's atoms and volume at 0 K. Springs kept the hot anions from pairing. So fast a quench leaves more disorder than a real glass has, and the composition may really crystallise or unmix.", "cell": "Number 2 of 6. One cell's values scatter about the glass's.", "atoms_in_the_cell": {"Al": 6, "Hf": 13, "O": 70, "Ta": 14}, "structure": {"method": "A learned potential's quench, last relaxed in r²SCAN+rVV10 by our DFT code.", "cubic_cell_side_angstrom": 10.909, "positions_angstrom": {"Al": [[5.11, 6.06, 5.87], [10.72, 3.46, 4.99], [2.18, 9.62, 4.55], [9.17, 1.26, 7.27], [2.16, 2.62, 1.67], [8.96, 8.94, 2.44]], "Hf": [[2.92, 3.74, 7.05], [8.87, 4.19, 7.91], [1.29, 0.45, 6.88], [9.97, 0.53, 4.31], [2.57, 5.42, 0.25], [6.51, 3.02, 5.38], [10.48, 0.86, 1.04], [5.22, 5.39, 9.2], [5.32, 2.39, 0.1], [9.06, 3.64, 2.26], [3.92, 1.21, 4.99], [4.54, 8.91, 6.58], [3.46, 10.85, 1.67]], "O": [[8.04, 8.43, 8.81], [3.12, 10.89, 3.63], [2.46, 1.92, 6.26], [4.26, 3.33, 5.31], [5.75, 0.62, 1.3], [10.29, 4.71, 9.39], [6.4, 3.15, 1.74], [2.86, 9.91, 0.07], [1.29, 6.09, 7.52], [3.57, 6.75, 1.33], [7.18, 5.34, 8.37], [6.85, 8.72, 6.54], [0.65, 10.4, 5.05], [7.94, 0.25, 8.4], [7.7, 5.31, 3.18], [2.31, 8.14, 5.69], [8.05, 4.8, 0.84], [1.96, 3.46, 10.8], [5.62, 1.7, 3.94], [10.12, 10.29, 2.58], [4.77, 9.14, 2.08], [8.6, 1.65, 1.61], [3.06, 10.4, 6.03], [1.47, 4.28, 5.24], [6.22, 6.54, 10.86], [1.45, 0.95, 1.72], [4.94, 4.42, 0.17], [5.42, 10.22, 5.0], [3.45, 5.53, 6.09], [8.53, 0.11, 5.82], [7.93, 2.71, 3.9], [10.49, 3.02, 0.84], [4.82, 4.93, 3.11], [5.33, 9.21, 10.27], [2.5, 8.65, 3.1], [7.81, 10.86, 3.45], [2.84, 2.47, 3.48], [10.53, 2.26, 3.54], [0.92, 6.36, 10.65], [2.54, 6.23, 3.85], [8.18, 6.67, 5.77], [9.38, 6.4, 7.96], [4.83, 7.5, 4.86], [3.64, 1.87, 1.03], [10.78, 6.85, 5.04], [5.26, 10.31, 7.85], [10.36, 10.79, 7.78], [1.43, 3.21, 8.25], [6.68, 2.53, 9.5], [9.7, 4.26, 6.2], [5.47, 6.89, 7.45], [2.29, 4.36, 2.12], [6.34, 4.88, 5.73], [8.15, 8.48, 4.04], [5.96, 7.03, 2.35], [7.74, 2.49, 6.99], [3.41, 8.61, 8.21], [9.52, 10.3, 10.81], [9.64, 7.31, 2.52], [10.55, 1.75, 6.03], [0.39, 1.14, 10.14], [4.5, 3.82, 8.22], [2.32, 0.19, 8.52], [7.71, 8.99, 1.21], [10.12, 4.71, 3.64], [10.73, 8.39, 9.03], [4.76, 0.98, 9.57], [9.68, 2.45, 8.57], [5.46, 1.59, 6.56], [3.41, 6.0, 9.47]], "Ta": [[6.05, 8.33, 0.79], [6.38, 5.25, 1.56], [0.14, 6.51, 8.94], [6.92, 1.4, 2.56], [3.71, 10.09, 9.3], [9.1, 6.38, 4.03], [7.59, 7.08, 7.49], [9.38, 9.76, 9.09], [1.57, 6.45, 5.6], [3.22, 4.31, 3.87], [3.95, 7.47, 2.99], [0.36, 2.95, 9.79], [6.24, 1.15, 8.24], [7.23, 9.81, 5.06]]}}, "density": {"method": "The volume that VASP's r²SCAN+rVV10 gave after the learned potential's quench.", "known_error": "It was 4% from the measured density (root mean square) in 45 oxide glasses and dense films.", "g_per_cm3": 7.85}, "thermal_conductivity": {"method": "Calculated by the harmonic theory of Allen and Feldman, in r²SCAN+rVV10 without spin, by our plane-wave PAW DFT code. That relaxed the cell's atoms again at its volume, to 0.003 eV/Å, and found its force constants by perturbation theory, at 500 eV and Γ. They were interpolated to 4×4×4 wavevectors, with the long-ranged forces of the Born charges. A mode's diffusivity sums its couplings to the others by the heat flux, and we gave that sum's delta function a Gaussian's standard deviation of 1.2 meV, which is four spacings of the lower half of the modes. The modes have Bose–Einstein statistics, and the structure is frozen at every temperature. Anharmonicity, the long free paths of sound waves, any electrons' heat and a film's interfaces are left out.", "known_error": "It usually reads low, and it failed its check on films. For about 55 bulk oxide glasses at room temperature, it gave a median 0.8 of the measured value, and 0.65 to 1.1 for eight in ten. About a quarter of those were measured as diffusivities, which we multiplied by our own heat capacities. For 19 oxide and nitride films the median was 0.8 too, but that range was 0.5 to 1.6, and it predicted the changes between one laboratory's films no better than assuming none. In–Zn and In–Ga–Zn oxides read 0.45 to 0.75, and no oxide of Hf or Zr could be checked. Other temperatures are nearly unchecked, and the cold values can be much lower still, as Si₃N₄'s was at 100 K.", "at_300_k_w_per_m_k": 0.708, "along_x_y_and_z_at_300_k_w_per_m_k": [0.659, 0.728, 0.736], "by_temperature_w_per_m_k": {"100 K": 0.351, "150 K": 0.477, "200 K": 0.576, "250 K": 0.651, "300 K": 0.708, "400 K": 0.782, "500 K": 0.826, "600 K": 0.853}}, "dielectric_response": {"method": "Perturbation theory in r²SCAN+rVV10 by our DFT code, on a shifted 2×2×2 mesh, with the ions' part from the harmonic modes at Γ. One soft mode can dominate that part in a cell.", "known_error": "These weren't themselves checked against measurements. In 356 oxide cells both constants were a median 2% above those of a method in VASP, whose static constant erred by about 25% against measured oxides. That one was 1.6 to 1.8 times too high for five of nine films with much La or Zr, and only 0.4 to 0.6 of the four highest measured constants, those of Nb₂O₅, SrTa₂O₆, LaLuO₃ and a bismuth borate.", "electronic_dielectric_constant": 4.12, "static_dielectric_constant": 18.4, "mean_born_charges_e": {"Al": 3.16, "Hf": 4.97, "O": -2.35, "Ta": 5.8}}, "run_times": ["r²SCAN+rVV10 relaxation, perturbation theory with a field and Allen–Feldman sums in our DFT code (103 atoms): 700 s on 16 vCPUs (AMD EPYC)."]}